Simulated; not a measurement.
{"formula": "Zr5Si4", "space_group": "P4_12_12", "property": "orbital make-up of the electronic states", "method": {"name": "r²SCAN, with Löwdin's projections of the states", "program": "our DFT code", "known_error": "In our tests on 61 crystals, our DFT code and VASP agreed within 0.05 eV on a centre and 1 point on a share nine times in ten, but another choice of orbitals often changes a share by 10 to 60% of itself, and typically moves a centre by 0.1 eV, or by 0.3 for an early metal's d and 0.7 for a metal's p."}, "notes": ["Our DFT code projects the states on free atoms' orbitals, made orthogonal by Löwdin's method, and our own script averages over energy, so counts and shares are approximate.", "A shell's centre is the mean energy of the middle 80% of its filled states, over all its element's atoms, and its marks are the means around their 10% and 90% points. Its count includes its share of the bonds, so a formally empty shell has one too.", "Energies are from the Fermi level, and states are counted down to −17 eV. A shell may have gaps between its marks, so its centre is a mean and needn't be a level. Weight in a distant band can pull a mark far out, and the centre too.", "Densities of states are of both spins, and are converged to about 5%, except beside narrow peaks and in dips. Those at the Fermi level are averaged over about 0.1 eV, so beside a steep edge they take in its tail.", "The rest of the states lies in shells that aren't named, such as most elements' outer s, or in no orbital, as between the atoms. Most metals' empty p shells aren't projected on, so their neighbours' counts and shares take in part of that weight."], "values": {"filled_shells": {"Zr 4d": {"electrons_per_atom": 3.2, "centre_eV": -1.91, "lower_mark_eV": -5.7, "upper_mark_eV": -0.3}, "Si 3p": {"electrons_per_atom": 2.9, "centre_eV": -2.88, "lower_mark_eV": -5.4, "upper_mark_eV": -1.4}}, "states_at_the_fermi_level_per_eV_per_atom": 0.52, "mean_states_per_eV_per_atom_in_ranges_from_the_fermi_level": {"−1.5 to 0 eV": 0.65, "−0.3 to 0 eV": 0.6, "0 to 0.3 eV": 0.42, "0 to 1.5 eV": 0.36}, "shares_at_the_fermi_level_percent": {"Zr 4d": 84, "Si 3p": 9, "the rest": 7}, "states_at_the_fermi_level_per_eV_per_atom_of_its_element": {"Zr 4d": 0.78, "Si 3p": 0.11}}, "structure": {"cell": {"a": 7.141, "c": 13.06}, "sites": [["Zr", "4a", 0.1758, 0.1758, 0], ["Zr", "8b", 0.001, 0.6487, 0.7141], ["Zr", "8b", 0.0012, 0.8549, 0.1233], ["Si", "8b", 0.0519, 0.3, 0.8117], ["Si", "8b", 0.1477, 0.795, 0.9278]], "relaxed_in": "r²SCAN", "starting_structure": "a calculated one from the Materials Project"}, "ground_state": {"method": "r²SCAN", "program": "our DFT code", "energy_above_hull_meV_per_atom": 0, "magnetic_order": "none"}, "notes_on_the_results": {"notes": ["Within 1.5 eV of the Fermi level the density of states, per eV and atom and averaged over about 0.1 eV, is highest (0.92) at −0.55 eV. It stays above half of that from −1.23 to +0.08 eV. Within 1.5 eV of the Fermi level it is lowest (0.16) at +0.65 eV."]}, "run_times": {"this_property": ["Our DFT code, r²SCAN single point with density of states (36 atoms, 75 k-points, 405-point k-mesh for the density of states): 80 s on 16 vCPUs (AMD EPYC)."]}}